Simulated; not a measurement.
{"material": "K(110) on C-ended Ti₃AlC(001) (antiperovskite structure)", "family": "metal films on conducting carbides and nitrides", "design": {"metal": "K(110)", "substrate": "Ti3AlC(001):C"}, "interface": "K(110) on C-ended Ti₃AlC(001) (antiperovskite structure)", "metal_structure": "bcc", "model": "A clean film on a clean face, at 0 K. It is strained to a common cell with at least six of its atoms to a layer, and never to a smaller one or a multiple of that, even where the two lattices match, so it usually meets the face at many different sites. The work of adhesion is the work to part them, or twice the metal's surface energy if that is less. The contact angle follows from it by the Young–Dupré equation.", "method": "r²SCAN+rVV10 with PAW at 450 eV, in the DFT code. The learned potential PET-MAD searched for the face's reconstruction and the film's placing, and DFT relaxed the lowest that it found, with the ceramic's lower half held and the film's outer layers rigid. There is no dipole correction. Each material's crystal and surface energy, and an insulator's band edges, were calculated once beforehand, and aren't among this design's timed runs.", "check_against_measurements": {"summary": "The work of adhesion was compared with published wetting, mostly read at second hand (Samsonov 1980, Xiao 1996, Nicholas 1998, Frage 2002, and others). Nearly all is of liquid drops, whose works were divided by 0.78, the median ratio of the liquids' measured tensions to the calculated surface energies. Only six pairs on these crystals were scored, too few for a verdict. Changes between Ag, Cu, Co and Ni on TiN were 0.89 J/m² off, against 1.68 for predicting none. The one change of substrate was 2.7 J/m² off, against a single doubtful angle for Co on ZrN, so the least change is supported only for a change of metal. On TiN and TiC, Ag, Cu, Co and Sn came out 0.5 to 1.2 J/m² too high. Pairs that reacted in the laboratory or were disputed were left out, though some are allowed here, such as Co on TiC. The angle was not scored, and the height is unchecked. Those six are all on the rock salt structure. Two that were found later, Cu on Mo₂C and Ag on Ti₂SnC, were missed by 0.1 and 0.2 J/m². The second was calculated to wet fully, so its value is just twice silver's surface energy. The other structures are unchecked, as are films of Sb, Bi and compounds.", "properties": {"work of adhesion": {"bar": "missed, with an error in a change of 1.30 J/m² where at most 0.45 was allowed, on 4 independent changes where 8 were needed", "least_change_taken_as_resolved": "1.5 J/m²"}}}, "warnings": ["This face's ending names its highest atoms, or an ionic crystal's highest cation, which needn't make up its whole outer plane."], "work_of_adhesion_J_per_m2": 0.26, "work_to_part_J_per_m2": 0.94, "work_to_part_before_sides_relax_J_per_m2": 0.98, "work_to_part_by_PET_MAD_J_per_m2": 0.59, "given_back_as_sides_relax_J_per_m2": {"film": 0.01, "ceramic": 0.02}, "contact_angle_degrees": 0, "metal_surface_energy_J_per_m2": 0.13, "ceramic_surface_energy_mean_of_both_faces_J_per_m2": 2.25, "first_layer_above_highest_ceramic_atom_angstrom": 2.75, "first_layer_to_nearest_ceramic_atom": {"K–Ti": {"least_angstrom": 3.16, "mean_angstrom": 3.45, "film_atoms": 7, "film_atoms_near_the_least": 4, "near_means_within_angstrom": 0.35}, "K–Al": {"least_angstrom": 5.4, "mean_angstrom": 5.63, "film_atoms": 7, "film_atoms_near_the_least": 5, "near_means_within_angstrom": 0.35}, "K–C": {"least_angstrom": 2.82, "mean_angstrom": 2.93, "film_atoms": 7, "film_atoms_near_the_least": 7, "near_means_within_angstrom": 0.35}}, "in_the_top_angstrom_of_a_cell_of_the_bare_face": "1 C and 2 Ti", "area_angstrom2": 138.5, "film_principal_strains": [0.0423, -0.0451], "angle_as_laid_between_film_shortest_in_plane_bond_and_face_shortest_repeat_degrees": 0.0, "k_mesh": [3, 2, 1], "crystals": ["Ti₃AlC is indexed in Pm-3m, with a = 4.160 Å, as DFT relaxed it. It started from the Materials Project's entry mp-3271, which PET-MAD relaxed first."], "structure_relaxed_by_PET_MAD": {"cell_angstrom": [[-8.321, 8.321, 0.0], [-4.16, -12.481, 0.0], [0.0, 0.0, 31.74]], "elements": ["Ti", "Ti", "Ti", "Ti", "Ti", "Ti", "Ti", "Ti", "Al", "Al", "Al", "Al", "Al", "Al", "Al", "Al", "Ti", "Ti", "Ti", "Ti", "Ti", "Ti", "Ti", "Ti", "Ti", "Ti", "Ti", "Ti", "Ti", "Ti", "Ti", "Ti", "C", "C", "C", "C", "C", "C", "C", "C", "Ti", "Ti", "Ti", "Ti", "Ti", "Ti", "Ti", "Ti", "Al", "Al", "Al", "Al", "Al", "Al", "Al", "Al", "Ti", "Ti", "Ti", "Ti", "Ti", "Ti", "Ti", "Ti", "Ti", "Ti", "Ti", "Ti", "Ti", "Ti", "Ti", "Ti", "C", "C", "C", "C", "C", "C", "C", "C", "K", "K", "K", "K", "K", "K", "K", "K", "K", "K", "K", "K", "K", "K", "K", "K", "K", "K", "K", "K", "K", "K", "K", "K", "K", "K", "K", "K"], "positions_angstrom": [[-6.241, -2.08, 5.5], [-6.241, 2.08, 5.5], [-6.241, 6.24, 5.5], [-2.081, -6.241, 5.5], [-2.081, -2.08, 5.5], [-2.081, 2.08, 5.5], [-6.241, -6.241, 5.5], [-10.401, -2.08, 5.5], [-8.321, -4.16, 5.611], [-8.321, 0.0, 5.611], [-8.321, 4.16, 5.611], [-4.16, -8.321, 5.611], [-4.16, -4.16, 5.611], [-4.16, 0.0, 5.611], [-4.16, 4.16, 5.611], [-0.0, 0.0, 5.611], [-6.241, -4.16, 7.549], [-6.241, -0.0, 7.549], [-6.241, 4.16, 7.549], [-10.401, -0.0, 7.549], [-2.08, -4.16, 7.549], [-2.08, -0.0, 7.549], [-6.241, -8.321, 7.549], [-10.401, -4.16, 7.549], [-8.321, -2.08, 7.549], [-8.321, 2.08, 7.549], [-8.321, 6.24, 7.549], [-4.16, -6.241, 7.549], [-4.16, -2.08, 7.549], [-4.16, 2.08, 7.549], [-8.321, -6.241, 7.549], [-4.16, -10.401, 7.549], [-6.241, -2.08, 7.549], [-6.241, 2.08, 7.549], [-6.241, 6.24, 7.549], [-2.08, -6.241, 7.549], [-2.08, -2.08, 7.549], [-2.08, 2.08, 7.549], [-6.241, -6.241, 7.549], [-10.401, -2.08, 7.549], [-6.239, -2.073, 9.628], [-6.242, 2.086, 9.625], [-6.242, 6.243, 9.618], [-2.08, -6.239, 9.626], [-2.08, -2.083, 9.63], [-2.08, 2.082, 9.628], [-6.241, -6.233, 9.63], [-10.401, -2.079, 9.621], [-8.308, -4.153, 9.637], [-8.319, 0.005, 9.639], [-8.331, 4.164, 9.644], [-4.169, -8.319, 9.641], [-4.161, -4.155, 9.649], [-4.156, 0.006, 9.643], [-4.149, 4.168, 9.638], [-0.013, 0.001, 9.638], [-6.237, -4.14, 11.52], [-6.236, 0.023, 11.489], [-6.234, 4.175, 11.457], [-10.404, -0.018, 11.476], [-2.084, -4.174, 11.52], [-2.08, -0.005, 11.52], [-6.24, -8.312, 11.523], [-10.401, -4.164, 11.443], [-8.324, -2.073, 11.531], [-8.317, 2.079, 11.537], [-8.314, 6.242, 11.54], [-4.162, -6.242, 11.523], [-4.161, -2.071, 11.526], [-4.164, 2.088, 11.525], [-8.326, -6.23, 11.53], [-4.154, -10.4, 11.53], [-6.24, -2.054, 11.92], [-6.239, 2.106, 11.933], [-6.24, 6.251, 11.92], [-10.403, 2.067, 11.91], [-2.079, -2.084, 11.918], [-2.08, 2.085, 11.906], [-6.243, -6.224, 11.917], [-10.402, -2.09, 11.931], [-10.361, 5.816, 14.785], [-14.639, 7.11, 14.75], [-14.61, 2.394, 14.792], [-14.575, -2.121, 14.777], [-10.368, 1.079, 14.704], [-18.695, 4.529, 14.662], [-14.651, 11.876, 14.696], [-7.748, 6.357, 18.627], [-11.939, 8.136, 18.663], [-11.923, 3.415, 18.618], [-11.906, -1.325, 18.649], [-16.113, 9.901, 18.667], [-16.094, 5.086, 18.71], [-16.113, 0.336, 18.736], [-9.816, 4.815, 22.491], [-13.976, 6.598, 22.491], [-13.976, 1.843, 22.491], [-13.976, -2.911, 22.491], [-9.816, 0.06, 22.491], [-18.136, 3.626, 22.491], [-13.976, 11.353, 22.491], [-7.735, 6.301, 26.24], [-11.896, 8.084, 26.24], [-11.896, 3.329, 26.24], [-11.896, -1.425, 26.24], [-16.056, 9.867, 26.24], [-16.056, 5.112, 26.24], [-16.056, 0.358, 26.24]]}, "structure_relaxed_by_DFT": {"cell_angstrom": [[-8.321, 8.321, 0.0], [-4.16, -12.481, 0.0], [0.0, 0.0, 31.74]], "elements": ["Ti", "Ti", "Ti", "Ti", "Ti", "Ti", "Ti", "Ti", "Al", "Al", "Al", "Al", "Al", "Al", "Al", "Al", "Ti", "Ti", "Ti", "Ti", "Ti", "Ti", "Ti", "Ti", "Ti", "Ti", "Ti", "Ti", "Ti", "Ti", "Ti", "Ti", "C", "C", "C", "C", "C", "C", "C", "C", "Ti", "Ti", "Ti", "Ti", "Ti", "Ti", "Ti", "Ti", "Al", "Al", "Al", "Al", "Al", "Al", "Al", "Al", "Ti", "Ti", "Ti", "Ti", "Ti", "Ti", "Ti", "Ti", "Ti", "Ti", "Ti", "Ti", "Ti", "Ti", "Ti", "Ti", "C", "C", "C", "C", "C", "C", "C", "C", "K", "K", "K", "K", "K", "K", "K", "K", "K", "K", "K", "K", "K", "K", "K", "K", "K", "K", "K", "K", "K", "K", "K", "K", "K", "K", "K", "K"], "positions_angstrom": [[-6.241, -2.08, 5.5], [-6.241, 2.08, 5.5], [-6.241, 6.24, 5.5], [-2.081, -6.241, 5.5], [-2.081, -2.08, 5.5], [-2.081, 2.08, 5.5], [-6.241, -6.241, 5.5], [-10.401, -2.08, 5.5], [-8.321, -4.16, 5.611], [-8.321, 0.0, 5.611], [-8.321, 4.16, 5.611], [-4.16, -8.321, 5.611], [-4.16, -4.16, 5.611], [-4.16, 0.0, 5.611], [-4.16, 4.16, 5.611], [-0.0, 0.0, 5.611], [-6.241, -4.16, 7.549], [-6.241, 0.0, 7.549], [-6.241, 4.16, 7.549], [-10.401, 0.0, 7.549], [-2.08, -4.16, 7.549], [-2.08, 0.0, 7.549], [-6.241, -8.321, 7.549], [-10.401, -4.16, 7.549], [-8.321, -2.08, 7.549], [-8.321, 2.08, 7.549], [-8.321, 6.24, 7.549], [-4.16, -6.241, 7.549], [-4.16, -2.08, 7.549], [-4.16, 2.08, 7.549], [-8.321, -6.241, 7.549], [-4.16, -10.401, 7.549], [-6.241, -2.08, 7.549], [-6.241, 2.08, 7.549], [-6.241, 6.24, 7.549], [-2.08, -6.241, 7.549], [-2.08, -2.08, 7.549], [-2.08, 2.08, 7.549], [-6.241, -6.241, 7.549], [-10.401, -2.08, 7.549], [-6.236, -2.078, 9.622], [-6.237, 2.077, 9.619], [-6.239, 6.239, 9.614], [-2.084, -6.242, 9.621], [-2.085, -2.081, 9.621], [-2.081, 2.081, 9.621], [-6.237, -6.24, 9.622], [-10.402, -2.075, 9.618], [-8.309, -4.16, 9.603], [-8.318, -0.0, 9.608], [-8.329, 4.16, 9.604], [-4.165, -8.324, 9.612], [-4.161, -4.161, 9.615], [-4.158, 0.002, 9.614], [-4.151, 4.163, 9.606], [-0.011, -0.003, 9.603], [-6.242, -4.148, 11.531], [-6.24, 0.02, 11.51], [-6.24, 4.173, 11.46], [-10.4, -0.019, 11.496], [-2.078, -4.175, 11.522], [-2.079, -0.006, 11.534], [-6.24, -8.318, 11.537], [-10.4, -4.167, 11.444], [-8.325, -2.08, 11.521], [-8.317, 2.081, 11.518], [-8.312, 6.24, 11.521], [-4.157, -6.244, 11.527], [-4.162, -2.078, 11.528], [-4.166, 2.087, 11.525], [-8.329, -6.237, 11.525], [-4.152, -10.407, 11.523], [-6.241, -2.06, 11.89], [-6.241, 2.106, 11.903], [-6.24, 6.247, 11.898], [-10.4, 2.057, 11.891], [-2.08, -2.093, 11.881], [-2.079, 2.078, 11.878], [-6.24, -6.232, 11.88], [-10.4, -2.105, 11.906], [-10.331, 5.812, 14.685], [-14.608, 7.002, 14.686], [-14.627, 2.36, 14.699], [-14.548, -2.15, 14.701], [-10.361, 1.142, 14.658], [-18.703, 4.535, 14.579], [-14.569, 11.822, 14.615], [-7.757, 6.362, 18.599], [-11.949, 8.173, 18.671], [-11.947, 3.447, 18.644], [-11.936, -1.321, 18.617], [-16.103, 9.89, 18.66], [-16.129, 5.14, 18.698], [-16.12, 0.403, 18.694], [-9.816, 4.815, 22.478], [-13.976, 6.598, 22.478], [-13.976, 1.843, 22.478], [-13.976, -2.912, 22.478], [-9.816, 0.06, 22.478], [-18.136, 3.626, 22.478], [-13.976, 11.352, 22.478], [-7.736, 6.3, 26.227], [-11.896, 8.084, 26.227], [-11.896, 3.329, 26.227], [-11.896, -1.426, 26.227], [-16.056, 9.867, 26.227], [-16.056, 5.112, 26.227], [-16.056, 0.357, 26.227]]}, "work_of_adhesion_is_capped": "The calculated work to part is larger than the metal's own work of cohesion, so the work of adhesion is the latter. The work to part is the interface's, and a margin of under about 0.1 J/m² doesn't settle which would break first.", "run_times": ["search of a film's placings with PET-MAD (108 atoms): 67 s on 16 vCPUs (Intel Xeon).", "r²SCAN+rVV10 relaxation of a slab, 5 runs (28 to 108 atoms): 41 to 320 s each on 16 vCPUs (Intel Xeon)."]}